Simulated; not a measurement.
{"formula": "TiFeCoAl", "space_group": "F-43m", "property": "Mössbauer parameters", "of": {"nucleus": "57Fe"}, "method": {"name": "r²SCAN", "program": "dft", "known_error": "In our tests its isomer shifts missed 37 measured ones by 0.07 mm/s on average, and its splittings were typically a quarter off, but far more in FeSi, FeP and FeSe and where d orbitals are nearly degenerate."}, "notes": ["The parameters are for atoms at rest. Velocities are for the γ ray of 14.41 keV.", "The isomer shift is against α-iron, at room temperature, from the density at the nucleus by a straight line that is fitted to the measured shifts of 37 sites.", "The remaining notes are on the crystal's structure and ground state.", "In an intermetallic compound, boride, carbide or silicide of a transition metal, the gap in r²SCAN can be too wide as well as too narrow."], "values": {"sites": {"Fe": {"isomer_shift_mm_per_s": 0.03, "quadrupole_splitting_mm_per_s": 0}}}, "structure": {"cell": {"a": 5.761}, "sites": [["Ti", "4a", 0, 0, 0], ["Fe", "4c", 0.25, 0.25, 0.25], ["Co", "4d", 0.75, 0.75, 0.75], ["Al", "4b", 0.5, 0.5, 0.5]], "relaxed_in": "r²SCAN", "starting_structure": "a calculated one from the Materials Project"}, "ground_state": {"method": "r²SCAN", "program": "dft", "energy_above_hull_meV_per_atom": 0, "magnetic_order": "none"}, "notes_on_the_results": {"notes": ["By Löwdin's projections, Fe's d orbitals hold 7.08 electrons. These counts move charge from anions to cations, so they compare only between sites with like neighbours, and to about 0.03 electron."]}, "run_times": {"this_property": ["r²SCAN single point with electric field gradients (4 atoms, 9×9×9 k-mesh): 5 s on 4 vCPUs (AMD EPYC).", "r²SCAN single point (4 atoms, 9×9×9 k-mesh): 5 s on 4 vCPUs (AMD EPYC).", "Together these used 40 vCPU-seconds."]}}